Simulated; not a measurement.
{"fragment": "F2", "formula": "F2", "face": "Rh(111)", "about": "Part of a network of reactions for the thermal atomic layer deposition of Rh on itself. The slab was cut from the crystal at rev-vdW-DF2's lattice (a = 3.811 Å), and is 6.6 Å thick, with its lowest 50% of atoms held. In rev-vdW-DF2's tests of this slab with Cl, CO and an adatom, a finer k-mesh than the energies' moved an energy of adsorption by up to 0.01 eV (0.6%), a wider cell (where the site was the same) by 0.04 eV (2.1%), and more held layers by 0.06 eV (3.0%), where the percentages are of those energies' mean size. The clean slab has no moment in rev-vdW-DF2, but r²SCAN+rVV10 has a magnetic state that is 3 meV an atom lower, which isn't used.", "method": "Plane-wave PAW DFT. rev-vdW-DF2 made the structures and vibrations, from starts that learned potentials proposed, and r²SCAN+rVV10, optB88-vdW and RPBE are single points on those structures. optB88-vdW is close kin to rev-vdW-DF2, so their agreement shows little, and RPBE has no dispersion, so it binds large fragments too weakly. A star marks what is adsorbed. Each fragment is alone in its cell on a clean face, where a film that grows is crowded and rough. Energies are electronic, with no zero-point energy unless they say so. The slab is Rh64, with its lowest 32 atoms held, in a cell of 1.01 nm² by 22.5 Å, with a dipole correction. Its k-mesh is 2×2 shifted for structures and 3×3 shifted for energies, which are extrapolated from a Gaussian smearing of 0.2 eV. Each energy had a search for lower electronic states. rev-vdW-DF2's also tested for a magnet, and the other methods have spin only where it found one. Free molecules and solids were relaxed in rev-vdW-DF2 too, in cells and meshes of their own, and each method has one cutoff for them and the slab. Atoms count as bonded within 1.22 times the sum of their covalent radii plus 0.1 Å, and hollows of different stacking aren't told apart. Wavenumbers are with the slab held still, so by the reduced mass the stretch of a bond to one of its atoms is too low, by up to about half where that atom is much the lighter.", "search": "The learned potential PET-MAD relaxed 40 starts, which were made by docking it at random sites. Another learned potential relaxed 48 more starts. DFT relaxed 4 of the proposed structures.", "known_errors": ["Against 9 binding energies of H, O and small molecules on Ru, Rh and Ir, derived from measurements, the mean absolute error was 0.33 eV (29% of the mean size) in rev-vdW-DF2, 0.49 (43%) in r²SCAN+rVV10, 0.33 (29%) in optB88-vdW and 0.29 (25%) in RPBE. In rev-vdW-DF2, all of them were too strong. RPBE's error is mostly that of NH₃ and two alkanes, which it binds too weakly or not at all. In rev-vdW-DF2, 7 differences between them of over 0.2 eV (0.61 on average) were 25% off, and 100% had the right sign. So rev-vdW-DF2 missed our pass mark (0.2 eV and 25%, with differences under 50% off and 85% right in sign). Trends between faces are barely tested. No measured case had a halogen, a precursor or a large ligand, or was on Mo or a compound.", "A random 75 early fragments were searched again, about three times as hard and from another seed. In rev-vdW-DF2 that found a state over 0.1 eV lower (3% of a mean formation energy) in 6 of them, by at most 0.8 eV. The larger ones among them had had about 50 to 65 starts on PET-MAD, where later ones have 112."], "first_starts_that_became_something_else_on_PET-MAD": {"2 F*": 40}, "outcome": "No minimum was found in which it stays whole. In rev-vdW-DF2 the lowest of its starts relaxed to 2 F*.", "run_times": ["a search for a fragment's poses with the learned potential PET-MAD (66 atoms): 128 s on 16 vCPUs (AMD EPYC).", "relaxations with a learned potential, and not DFT (66 atoms): 8 s on one shared H100.", "rev-vdW-DF2 relaxation of a slab, 5 runs (64 to 66 atoms): 27 to 250 s each on 16 vCPUs (AMD EPYC).", "rev-vdW-DF2 single point on a slab, with a search for lower electronic states, 2 runs (64 atoms): 21 to 254 s each on 16 vCPUs (AMD EPYC).", "r²SCAN+rVV10 single point on a slab, with a search for lower electronic states (64 atoms): 103 s on 16 vCPUs (AMD EPYC).", "optB88-vdW single point on a slab, with a search for lower electronic states (64 atoms): 43 s on 16 vCPUs (AMD EPYC).", "RPBE single point on a slab, with a search for lower electronic states (64 atoms): 26 s on 16 vCPUs (AMD EPYC)."]}